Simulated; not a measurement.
{"film": "amorphous In–Zn oxide (In:Zn = 2:1)", "defect": "one added O", "series": "Added O atoms in amorphous In–Zn oxide (In:Zn = 2:1), from site to site", "method": "Plane-wave PAW DFT in our DFT code, at the one k-point (¼, ¼, ¼) and at the film's own fixed lattice. r²SCAN found the structures, with the middle of a smooth cutoff at 330 eV in the searches and then at 540 eV. HSE06, DD-PBE0 and HISS are single points at those structures, at 510 eV. DD-PBE0 has 1/ε∞ = 0.246 of exact exchange, by the film's calculated ε∞, and HISS is a double range-separated hybrid. An even number of electrons was relaxed without spin, and then tested for a lower magnetic state in r²SCAN, but in the hybrids only at a peroxide's saddles with a narrow gap. \"HSE06, relaxed\" is no single point, but has each structure converged again in HSE06. At each charge DFT relaxed starting structures about the site. Where a first round of those gave a form of the wanted sort, with an even number of electrons, a learned potential proposed more. The lowest form of that sort was taken, which needn't be the lowest in the cell. Where hops were searched, it then settled, step by step, into any lower minimum that it reaches with its charge kept, either over less than 0.2 eV or, if that minimum is no hop away, by a way no higher than its lowest hop. The film wasn't annealed about it. At −2 the added O is an oxide ion like the rest, and is taken to be the one that is left over when all O are matched to the perfect film's sites by the least movement. At 0 two O are bonded, as a peroxide. The first starts lay within about 3.5 Å of the chosen O, and were followed wherever they relaxed to. The charge −1, which has one hole within 4.2 Å of the added O, was searched from their forms. A single hole counts as trapped if two atoms have at least 0.45 of its spin in r²SCAN, by Hirshfeld's moments. r²SCAN tends to spread a hole, and to distort the film too little about it. It may find none where a hybrid would, and the hybrids' single points may bind one too weakly. That, or a missed form, would make the correlation energy U too low. So a hole was also relaxed in HSE06 directly, with the metals pushed back from one O near the defect, and the spin set there. It began from r²SCAN's lowest minimum, or from the form with no hole, and r²SCAN's starts may include its result. In \"HSE06, relaxed\", levels and comparisons between sites take the lower of the two forms, unless that hole went over 4.2 Å away. Where it's over 0.1 eV the lower, those comparisons leave out the other methods' values that involve this charge, as a film's means always do. They leave out those values in every method where HSE06's hole didn't stay at the defect, and r²SCAN's lies over 0.2 eV above one that spread or went elsewhere. A formation energy has the Fermi level at the same method's conduction edge, counts O from ½O₂ at rest, and has Kumagai and Oba's correction for a charge's images. A level (q/q′) is the Fermi level at which those charges' lowest forms tie. Unless they say otherwise, levels are counted from the same method's conduction edge in the perfect cell, with its atoms at rest, so a positive one is in the band. The valence edge is that cell's highest filled level, and a level under it means that the holes would rather be in the band. Two charges' forms may lie at different places, and what is calculated from both then includes the energy of that move. The edges are from a 2×2×2 mesh through Γ. Electrons that spread over more than a quarter of the atoms are the band's, and give no value. Atoms' charges and spins, lengths and harmonic wavenumbers are r²SCAN's, the last with all but the defect's own atoms held. A free energy adds the ideal gases, those atoms' modes and an O₂'s spin states, less the chosen O's three modes for each O of the film that those atoms include or replace, and no other change in the film's vibrations or edges. To see whether the glass itself had relaxed, each of r²SCAN's forms was undone and relaxed, which can miss a gain. A form one hop away wasn't, and may include one. It's the end of a hop that was recorded, and others may end lower. In, Ga and Zn count as bonded to O, F or N within 2.65, 2.35 and 2.5 Å, and to Cl within 0.35 more. Two anions are bonded within 2.1 Å, or 2.3 with Cl. A metal's count of O leaves out an added O₂. Its bond to O is broken or made if it passes that length by 0.15 Å on both sides. Coordinates are in Å from the middle of the defect's anions, or from the O that has most of a lone hole, as are a form's distances to the chosen site and to other forms. The film's change leaves out any atom that is added or taken out, with its bonds.", "film's_making": "The film is modelled by 8 cubic, periodic and stoichiometric cells of 168 atoms, with no surface and no hydrogen of their own. A learned potential cooled each from a melt, at 30 K/ps from 1,900 to 700 K, at no pressure. Most compositions were cooled more slowly, but those like this one then tend to crystallise. r²SCAN relaxed the cells to zero pressure, though a cube keeps a shear stress of about 1 GPa, and aged them: it put a vacancy (neutral, and +2) or a proton at each O, or a hydride beside each metal atom, relaxed, undid that and relaxed again, and kept any form that was over 0.04 eV lower with no O–O or metal–metal bond. A wider search can still find lower ones. A sputtered or ALD film isn't made so, and its structure may differ.", "known_errors": "At 30 sites of ten such defects in three compositions, r²SCAN's search was repeated with up to twice the starts and other random shakes. Of their 55 forms, 51 kept their energy within 0.05 eV. The other four differed by 0.3 to 0.5 eV (20 to 35% of r²SCAN's mean gap), two each way, so a search can miss a lower form. In cells four times as large, relaxed again in r²SCAN at the lower cutoff and with no new search, 55 formation energies moved by 0.13 eV, and 39 levels by 0.12 (root mean squares; both about 9% of that gap). Those of charged added O, of two holes and of two trapped electrons moved by up to 0.5. At the same structures, 16 r²SCAN levels differed in VASP by 0.04 eV, and 47 formation energies by 0.08 (root mean squares; 3 and 6% of that gap). From each method's conduction edge, 27 two-electron levels of added O, and of N, F or Cl in an O's place, lay on average 0.60 eV higher in r²SCAN than in the RPA with G₀W₀'s edge, and 0.42 higher in HSE06 (20 and 14% of G₀W₀'s gap). DD-PBE0's and HISS's differed from the RPA's by 2 and 4% of it (root mean squares).", "lab_check": "No energy or level of this defect in an amorphous film was compared with a measurement, so those and their trends with composition are unchecked. We found no sound measured energy of a peroxide of In, Ga or Zn. In crystals, the enthalpies of making Li₂O₂, SrO₂ and BaO₂ from their metals' oxides and O₂ were compared with measured ones, at 298 K and with r²SCAN's harmonic modes. HSE06's were too high by 0.29 eV for each added O (a root mean square; 49% of their size), which misses our bar of 0.2 eV, DD-PBE0's by 49%, HISS's by 41% and r²SCAN's by 27%. HSE06's changes between metals were off by 17% of the measured changes, within our bar of 50%. HSE06's gap of amorphous InGaZnO₄ is 21% under measured ones, and DD-PBE0's and HISS's are 8 to 9% over.", "cell": {"atoms": "In48 Zn24 O96", "side_Å": 13.05, "film's_density_g/cm³": 6.48}, "site": "cell 1, site 108, an O that was chosen at random, apart from its cell's others", "cell's_gap_eV": {"r²SCAN": 0.94, "HSE06": 1.98, "DD-PBE0": 2.62, "HISS": 2.84, "HSE06, relaxed": 2.05}, "calculated_static_permittivity_in_the_correction": 14.2, "charges": [{"charge": "0", "starting_structures": "45", "it_is": "a peroxide ion", "bonds": ["O–O at 1.504 Å"], "its_anions": [{"atom": "O", "its_metals_(and_how_many_O_each_has)": "Zn at 2.03 Å (4 O), In at 2.18 Å (6 O), Zn at 2.44 Å (6 O)", "Bader_charge_e": -0.72}, {"atom": "O", "its_metals_(and_how_many_O_each_has)": "Zn at 2.09 Å (6 O), In at 2.28 Å (6 O), In at 2.56 Å (5 O)", "Bader_charge_e": -0.71}], "from_the_chosen_site_Å": 3.49, "film's_change": {"furthest_move": "O by 0.42 Å", "bonds_broken": "1 In–O"}, "its_own_atoms'_wavenumbers_cm⁻¹": [828, 451, 414, 304, 266, 197], "to_add_for_a_free_energy_eV": {"against": "0.2 bar of O₂"}}, {"charge": "−1", "starting_structures": "9, of which 4 shared their charge with a band, or had no bond to hold it", "its_anions": [{"atom": "O", "its_metals_(and_how_many_O_each_has)": "In at 2.10 Å (5 O), In at 2.19 Å (5 O), Zn at 2.33 Å (6 O)", "Bader_charge_e": -0.98, "spin": 0.54}], "atoms_with_at_least_0.1_of_the_hole's_spin": [{"atom": "O", "its_metals_(and_how_many_O_each_has)": "In at 2.10 Å (5 O), In at 2.19 Å (5 O), Zn at 2.33 Å (6 O)", "Bader_charge_e": -0.98, "spin": 0.54, "is_the_defect's_own_atom": true}, {"atom": "O", "its_metals_(and_how_many_O_each_has)": "Zn at 1.95 Å (4 O), Zn at 2.00 Å (6 O), In at 2.15 Å (6 O)", "Bader_charge_e": -1.1, "spin": 0.33, "from_the_first_Å": 2.38, "is_the_defect's_own_atom": false}, {"atom": "O", "its_metals_(and_how_many_O_each_has)": "Zn at 1.92 Å (4 O), In at 2.10 Å (5 O), In at 2.17 Å (5 O)", "Bader_charge_e": -1.22, "spin": 0.11, "from_the_first_Å": 2.58, "is_the_defect's_own_atom": false}], "from_the_chosen_site_Å": 4.15, "film's_change": {"furthest_move": "O by 1.21 Å", "move_over_0.5_Å": "1 O", "bonds_broken": "1 In–O", "bonds_made": "1 In–O"}, "of_which_the_images'_correction_in_r²SCAN_eV": 0.09, "the_hole_as_it_relaxed_in_HSE06_directly,_with_that_method's_lengths_and_spins": {"its_anions": [{"atom": "O", "its_metals_(and_how_many_O_each_has)": "In at 2.10 Å (5 O), In at 2.20 Å (5 O), Zn at 2.42 Å (6 O)", "spin": 0.66}], "atoms_with_at_least_0.1_of_the_hole's_spin": [{"atom": "O", "its_metals_(and_how_many_O_each_has)": "In at 2.10 Å (5 O), In at 2.20 Å (5 O), Zn at 2.42 Å (6 O)", "spin": 0.66, "is_the_defect's_own_atom": true}, {"atom": "O", "spin": 0.24, "from_the_first_Å": 2.36, "is_the_defect's_own_atom": false}, {"atom": "O", "its_metals_(and_how_many_O_each_has)": "Zn at 1.92 Å (4 O), In at 2.08 Å (5 O), In at 2.16 Å (5 O)", "spin": 0.11, "from_the_first_Å": 2.51, "is_the_defect's_own_atom": false}], "from_the_chosen_site_Å": 4.18, "from_the_other_charges'_forms_Å": {"0": 1.6, "−2": 3.3}, "film's_change": {"furthest_move": "O by 1.14 Å", "move_over_0.5_Å": "1 O", "bonds_broken": "1 In–O", "bonds_made": "1 In–O"}}}, {"charge": "−2", "starting_structures": "48", "it_is": "an oxide ion", "its_anions": [{"atom": "O", "its_metals_(and_how_many_O_each_has)": "Zn at 1.98 Å (4 O), Zn at 2.01 Å (4 O), In at 2.11 Å (5 O), In at 2.63 Å (6 O)", "Bader_charge_e": -1.26}], "from_the_chosen_site_Å": 7.07, "film's_change": {"furthest_move": "O by 0.94 Å", "move_over_0.5_Å": "5 O and 3 Zn", "bonds_broken": "2 In–O and 4 Zn–O", "bonds_made": "3 In–O and 2 Zn–O"}, "its_own_atoms'_wavenumbers_cm⁻¹": [511, 450, 279], "of_which_the_images'_correction_in_r²SCAN_eV": 0.27, "to_add_for_a_free_energy_eV": {"against": "0.2 bar of O₂"}}], "between_the_charges'_forms_in_r²SCAN_Å": {"0 and −1": 1.6, "0 and −2": 4.7, "−1 and −2": 3.3}, "levels_from_the_conduction_edge_eV": {"(0/−1)": {"r²SCAN": 0.0, "HSE06": 0.1, "DD-PBE0": -0.19, "HISS": -0.23, "HSE06, relaxed": 0.05}}, "those_levels_over_the_valence_edge_eV": {"(0/−1)": {"r²SCAN": 0.94, "HSE06": 2.07, "DD-PBE0": 2.43, "HISS": 2.6, "HSE06, relaxed": 2.1}}, "stablest_of_these_charges_at_the_conduction_edge,_before_any_hop": {"r²SCAN": "−2", "HSE06": "−2", "DD-PBE0": "−2", "HISS": "−2", "HSE06, relaxed": "−2"}, "those_methods_agree_on_it": true, "note_on_the_runs": "A run of rough relaxations has up to four, with the time of all and the steps of the longest.", "run_times": ["rough r²SCAN relaxations of a search, in our DFT code, 40 runs (168 to 169 atoms): 58 to 1,589 s each on 4 vCPUs (AMD EPYC, Intel Xeon).", "relaxations with a learned potential, and not DFT, 2 runs (169 atoms): 7 to 8 s each on one shared H100.", "r²SCAN relaxation and single point, in our DFT code, 4 runs (168 to 169 atoms): 217 to 489 s each on 8 vCPUs (AMD EPYC, Intel Xeon).", "single points in HSE06, DD-PBE0, HISS, with the search for lower states, in our DFT code, 3 runs (169 atoms): 42 to 138 s each on one H100.", "HSE06 relaxation and single point, in our DFT code, 4 runs (169 atoms): 29 to 62 s each on one H100.", "r²SCAN force constants by finite differences, in our DFT code, 3 runs (168 to 169 atoms): 168 to 745 s each on 8 vCPUs (AMD EPYC, Intel Xeon).", "the molecule O₂ in each method, in our DFT code (2 atoms): 246 s on 8 vCPUs (AMD EPYC).", "single points in HSE06, DD-PBE0, HISS, with the search for lower states, in our DFT code (168 atoms): 57 s on one H200.", "HSE06 relaxation and single point, in our DFT code (168 atoms): 25 s on one H200.", "single points in r²SCAN, HSE06, DD-PBE0, HISS, with the search for lower states, in our DFT code (168 atoms): 126 s on one H200.", "single points in HSE06, with the search for lower states, in our DFT code (168 atoms): 40 s on one H200."]}